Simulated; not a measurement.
{"formula": "Th2Ta2O9", "space_group": "C222_1", "property": "orbital make-up of the electronic states", "method": {"name": "r²SCAN, with Löwdin's projections of the states", "program": "our DFT code", "known_error": "In our tests on 61 crystals, our DFT code and VASP agreed within 0.05 eV on a centre and 1 point on a share nine times in ten, but another choice of orbitals often changes a share by 10 to 60% of itself, and typically moves a centre by 0.1 eV, or by 0.3 for an early metal's d and 0.7 for a metal's p."}, "notes": ["Our DFT code projects the states on free atoms' orbitals, made orthogonal by Löwdin's method, and our own script averages over energy, so counts and shares are approximate.", "A shell's centre is the mean energy of the middle 80% of its filled states, over all its element's atoms, and its marks are the means around their 10% and 90% points. Its count includes its share of the bonds, so a formally empty shell has one too.", "What a shell has below the lowest energy that is counted, as in the 2s bands of N, O and F, is left out, so its count can be short.", "Energies are from the valence-band top, and states are counted down to −12 eV. A shell may have gaps between its marks, so its centre is a mean and needn't be a level. Weight in a distant band can pull a mark far out, and the centre too.", "The shares of the highest filled and the lowest empty state are means over any states that are degenerate with them. Those within 0.3 eV can differ, since a flatter band nearby can outweigh that state.", "In reality the 5f states of Th are much changed by spin–orbit coupling and by correlation, which are left out, so their figures are only a rough guide.", "The rest of the states lies in shells that aren't named, such as most elements' outer s, or in no orbital, as between the atoms. Most metals' empty p shells aren't projected on, so their neighbours' counts and shares take in part of that weight.", "The d shell of Th is wide enough to take in part of the neighbours' states, so its weight in the filled states can be too high.", "The f shell of Th is empty in the free atom, so its count is mixed in from other states, and its weight in the filled states depends much on the projection.", "r²SCAN puts the empty f levels of Th too low, so their share of the lowest empty states can be too high.", "These states are calculated without spin–orbit coupling, which would split Ta 5d, Th 5f and Th 6d.", "The remaining notes are on the crystal's structure and ground state.", "In a wide-gap oxide of Ti, V, Nb, Ta, Mo or W, the gap in r²SCAN is typically 0 to 15% below the measured edge of absorption, by our tests.", "With spin–orbit coupling a gap in r²SCAN is usually too narrow, so it needn't be nearer the real one than the gap without."], "caution": "The crystal's structure or ground state is in some doubt; see the notes after the results.", "values": {"filled_shells": {"Th 6d": {"electrons_per_atom": 1.3, "centre_eV": -2.88, "lower_mark_eV": -4.5, "upper_mark_eV": -1.1}, "Th 5f": {"electrons_per_atom": 0.6, "centre_eV": -1.7, "lower_mark_eV": -3.6, "upper_mark_eV": -0.4}, "Ta 5d": {"electrons_per_atom": 2.3, "centre_eV": -3.74, "lower_mark_eV": -5.1, "upper_mark_eV": -1.8}, "O 2p": {"electrons_per_atom": 4.8, "centre_eV": -2.18, "lower_mark_eV": -4.4, "upper_mark_eV": -0.5}}, "shares_within_0.3_eV_of_the_valence_band_top_percent": {"O 2p": 88, "Th 5f": 4, "Th 6d": 1, "Ta 5d": 1, "the rest": 5}, "shares_within_0.3_eV_of_the_conduction_band_bottom_percent": {"Ta 5d": 78, "O 2p": 12, "Th 5f": 4, "Th 6d": 3, "the rest": 3}, "shares_of_the_highest_filled_state_percent": {"O 2p": 86, "Th 5f": 6, "Th 6d": 1, "the rest": 6}, "shares_of_the_lowest_empty_state_percent": {"Ta 5d": 85, "O 2p": 7, "Th 6d": 5, "Th 5f": 1, "the rest": 2}}, "structure": {"cell": {"a": 11.643, "b": 15.533, "c": 7.42}, "sites": [["Th", "4b", 0, 0.2058, 0.25], ["Th", "4b", 0, 0.759, 0.25], ["Th", "8c", 0.2378, 0.372, 0.4858], ["Ta", "4a", 0.9919, 0, 0], ["Ta", "4b", 0, 0.5061, 0.25], ["Ta", "8c", 0.2274, 0.3734, -0.0022], ["O", "4a", 0.1749, 0, 0], ["O", "4a", 0.4312, 0, 0], ["O", "4a", 0.8182, 0, 0], ["O", "4b", 0, 0.0291, 0.25], ["O", "8c", 0.0232, 0.124, 0.9657], ["O", "8c", 0.0807, 0.2906, 0.4768], ["O", "8c", 0.1075, 0.3991, 0.7989], ["O", "8c", 0.1208, 0.425, 0.1773], ["O", "8c", 0.1544, 0.2624, 0.0002], ["O", "8c", 0.1827, 0.148, 0.2833], ["O", "8c", 0.1832, 0.1615, 0.7004]], "relaxed_in": "r²SCAN", "starting_structure": "a measured one from the Crystallography Open Database"}, "ground_state": {"method": "r²SCAN", "program": "our DFT code", "energy_above_hull_meV_per_atom": 26, "magnetic_order": "none"}, "notes_on_the_results": {"notes": ["The remaining notes are on the crystal's structure and ground state.", "The ground state's band edges weren't searched for again with spin–orbit coupling, so its gap with that may be too wide."]}, "run_times": {"this_property": ["Our DFT code, r²SCAN single point with density of states (52 atoms, 36 k-points, 288-point k-mesh for the density of states): 4.9 min on 16 vCPUs (AMD EPYC)."]}}